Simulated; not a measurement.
{"formula": "Mg3Cd", "space_group": "P6_3/mmc", "property": "relaxed structure and ground state", "method": {"name": "BEEF-vdW", "program": "VASP 6.6.1", "in_general": "The crystal is relaxed with density functional theory in VASP, a plane-wave PAW code, using BEEF-vdW, a nonlocal van der Waals functional that was trained on molecules, solids and surfaces, with spin. DFT starts from a learned potential's guess (PET-MAD or PET-OMat) where that lies near the starting structure, and from the starting structure too where the guess goes far. A few collinear magnetic orders are tried wherever a moment survives, and the relaxation keeps the starting symmetry unless such an order lowers it. All this is at 0 K, for perfectly ordered crystals, without zero-point energy, spin–orbit coupling or a Hubbard U. VASP gives the energies, forces and stresses, and our own optimiser moves the atoms and the cell, with the stress corrected for the finite cutoff."}, "structure": {"cell": {"a": 6.338, "c": 5.142}, "sites": [["Mg", "6h", 0.833, 0.666, 0.25], ["Cd", "2c", "1/3", "2/3", 0.25]], "relaxed_in": "BEEF-vdW", "starting_structure": "a calculated one from the Materials Project", "before_relaxation": {"space_group": "P6_3/mmc", "cell": {"a": 6.3, "c": 4.947}, "sites": [["Mg", "6h", 0.8325, 0.665, 0.25], ["Cd", "2c", "1/3", "2/3", 0.25]]}}, "values": {"volume_Å3_per_atom": 22.36, "density_g_per_cm3": 3.44, "formation_energy_eV_per_atom": -0.061, "band_gap_eV": 0.0, "magnetic_order": "none"}, "notes_on_the_results": {"notes": ["Relaxed Mg₃Cd: space group P6_3/mmc, 8 atoms in the primitive cell, 22.36 Å³ per atom, 3.44 g/cm³", "Neighbours: Mg has 4 Cd (2 at 3.15 and 2 at 3.17 Å) and 8 Mg (6 at 3.16 and 2 at 3.18 Å) [anticuboctahedron]. Cd has 12 Mg (6 at 3.15 and 6 at 3.17 Å) [anticuboctahedron].", "Formation energy: −0.061 eV per atom, from hcp Mg (space group P6_3/mmc) and hcp Cd (space group P6_3/mmc).", "Magnetism: no moments survive from a start with parallel spins.", "Band gap (BEEF-vdW): none, so it is a metal. The density of states at the Fermi level, averaged over about 0.1 eV, is 0.34 per eV per atom."]}, "run_times": {"this_calculation": ["VASP, BEEF-vdW single point, 2 runs (8 atoms): 47 s (36 k-points, spin-polarised, light settings) and 54 s (392 k-points) on 16 vCPUs (AMD EPYC).", "The learned potential PET-OMat, finite-difference Hessian to precondition DFT's relaxation, 2 runs (8 atoms): 8 to 9 s each on 4 vCPUs (AMD EPYC).", "VASP, BEEF-vdW relaxation, 2 runs (8 atoms, 4 steps): 1.9 min (150 k-points) and 2.4 min (392 k-points) on 16 vCPUs.", "VASP, BEEF-vdW single point with band energies (8 atoms, 288 k-points, bands at 84 k-points): 2.2 min on 16 vCPUs (AMD EPYC).", "Together these used 2.2 vCPU-hours."]}}